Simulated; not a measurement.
{"formula": "In4SbAs3", "space_group": "P-43m", "property": "surface energy and work function", "of": {"face": "(1 1 0)", "terminations": ["In2SbAs, with In2As2 at 2.19 Å beneath it as cut", "In2As2, with In2SbAs at 2.19 Å beneath it as cut"]}, "method": {"name": "r²SCAN+rVV10 on a slab", "program": "dft", "known_error": "In our r²SCAN tests, work functions were 0.2 eV too low on average and up to 0.7 (37 faces of 16 crystals), and five elements' mean surface energies within 21% of measurement; compounds' are untested."}, "notes": ["The surface stress is rough: in our test on one face of a metal, it went from 0.8 to 1.9 N/m with the mesh and the thickness.", "The cut breaks 5.5 In–As (2.65 Å) and 1.8 In–Sb (2.77 Å) bonds per nm², for the two new faces together.", "The slab's two sides differ, so its energy and stress are their means, and any pair of numbers is in the order of the terminations.", "The slab is bare and stoichiometric. A learned potential (PET-OMat) chose its cut and starting positions, from which r²SCAN+rVV10 relaxed it, with its middle held. A reconstruction may have been missed, and no other thickness was tried.", "The values leave out spin–orbit coupling."], "caution": "Some of these results are doubtful; see the notes after them.", "values": {"mean_surface_energy_J_per_m2": 0.63, "work_function_eV": null, "mean_tensile_surface_stress_averaged_over_directions_N_per_m": 0.5, "outer_atoms_move_out_from_slab_middle_A": [{"In": -0.54, "As": 0.19, "Sb": 0.41}, {"In": -0.45, "As": 0.21}]}, "structure": {"cell": {"a": 6.195}, "sites": [["In", "4e", 0.2582, 0.2582, 0.2582], ["Sb", "1a", 0, 0, 0], ["As", "3c", 0, 0.5, 0.5]], "relaxed_in": "r²SCAN+rVV10", "starting_structure": "an ordered model of a disordered alloy, made by putting other elements into a structure from the Materials Project or the Crystallography Open Database and relaxing it with the learned potential PET-OMat", "slab": {"atoms": 24, "thickness_A": 13.1, "surface_cell": {"a": 6.19, "b": 8.76, "gamma": 90.0}}}, "ground_state": {"method": "r²SCAN+rVV10", "program": "dft", "energy_above_hull_meV_per_atom": 18, "magnetic_order": "none"}, "notes_on_the_results": {"notes": ["The crystal has next to no gap, but the slab has one of 0.73 eV, and its Fermi level is taken at the middle of that. So its levels are unreliable, and aren't given as values.", "The remaining notes are on the crystal's structure and ground state.", "The ground state's bands, in r²SCAN+rVV10, touch or overlap only slightly, and that functional can close a real gap."]}, "run_times": {"this_property": ["The learned potential PET-OMat, first guess at the structure, which DFT may not use (8 atoms): 10 s on 4 vCPUs (AMD EPYC).", "The learned potential PET-OMat, screening and relaxations of candidate slabs, 3 runs (at most 112 atoms): from 55 s (1 face) to 3.7 min (9 faces) on 16 vCPUs (Intel Xeon), summing to 5.8 min.", "r²SCAN+rVV10 relaxation in a fixed cell, 5 runs (cell with vacuum): from 49 s (24 atoms, 30 k-points, 4 steps) to 4.5 min (48 atoms, 18 k-points, 14 steps) on 16 vCPUs (AMD EPYC), summing to 13 min.", "r²SCAN+rVV10 single point, 7 runs: from 32 s (16 atoms, 495 k-points) to 2.6 min (48 atoms, 28 k-points, cell with vacuum) on 16 vCPUs (AMD EPYC), summing to 10 min.", "r²SCAN+rVV10 single point, 2 runs (8 atoms): 77 s (931 k-points) and 81 s (945 k-points) on 4 vCPUs (AMD EPYC).", "r²SCAN+rVV10 single point with band energies, 3 runs (cell with vacuum): from 72 s (24 atoms, 63 k-points, bands at 16 k-points) to 2.8 min (48 atoms, 45 k-points, bands at 14 k-points) on 16 vCPUs (AMD EPYC), summing to 6.7 min.", "Together these used 9.8 vCPU-hours.", "These runs were for 5 cuts of its faces together."]}}